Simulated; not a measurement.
{"formula": "LaFeAsO", "space_group": "P4/nmm", "property": "band gap", "method": {"name": "HSE06, without phonons or spin–orbit coupling", "program": "The DFT code for HSE06 without symmetry, with its own PAW data, and the DFT code for the rest", "known_error": "In our tests on 44 magnetic insulators of 3d metals, HSE06 missed the measured gap, mostly an edge of absorption, by 0.7 eV on average, and was usually too wide."}, "notes": ["Whether the gap is direct is judged in the zone of the magnetic cell, which is twice as large as the crystal's primitive cell and folds its bands.", "HSE06 can hold up moments and open a false gap in a compound that is really a metal, as many with one d electron or a mixed valence are.", "The remaining notes are on the crystal's structure and ground state.", "In square sheets of Fe in tetrahedra, r²SCAN gives moments that are too large, and often a gap. Real crystals with such sheets are mostly metals, with smaller moments or, as in FeSe and LiFeAs, no magnetic order.", "r²SCAN can choose the wrong magnetic order, or give one to a crystal that really has none."], "caution": "The crystal's structure or ground state is in some doubt; see the notes after the results.", "values": {"band_gap_eV": 1.32, "gap_type": "direct", "least_direct_gap_eV": 1.32}, "structure": {"origin_choice": 2, "cell": {"a": 4.06, "c": 8.882}, "sites": [["La", "2c", 0.25, 0.25, 0.3617], ["Fe", "2a", 0.75, 0.25, 0], ["As", "2c", 0.25, 0.25, 0.8454], ["O", "2b", 0.75, 0.25, 0.5]], "relaxed_in": "r²SCAN", "starting_structure": "a measured one from the Crystallography Open Database"}, "ground_state": {"method": "r²SCAN", "program": "dft", "energy_above_hull_meV_per_atom": 0, "band_gap_eV": 0.4, "magnetic_order": "antiferromagnetic"}, "notes_on_the_results": {"notes": ["HSE06 was run without symmetry, from five starts, in each of which it was first converged with the atoms moved at random by about 0.03 Å in each coordinate.", "Three of them reached the state that is given.", "That state lies 0.57 meV per atom below the one that HSE06 reaches from the usual start, with symmetry, on the same structure.", "Another start ended 0.47 meV per atom above the given state, with a gap on the k-mesh that is 0.09 eV narrower.", "Further starts, or a larger cell, might reach a lower state.", "The structure wasn't relaxed in HSE06's state, and any distortion would change the gap.", "If that state has less symmetry than the structure, an edge may lie at only some of the k-points that the structure makes equivalent.", "The remaining notes are on the crystal's structure and ground state.", "In its magnetic order, a distortion strains the crystal by up to 1.1%, which is averaged out in the structure that is given."]}, "run_times": {"this_property": ["HSE06 single point with band energies (16 atoms, 32 k-points, bands at 3 k-points, spin-polarised): 8.0 min on 16 vCPUs (Intel Xeon).", "HSE06 single point with band energies (16 atoms, 32 k-points, spin-polarised, from the usual start, bands at 3 k-points): 3.0 min on 16 vCPUs (Intel Xeon).", "HSE06 search for a lower state (16 atoms, 32 k-points, spin-polarised, without symmetry, with all 5 starts and their SCFs on moved atoms, bands at 7 k-points): 46 min on 16 vCPUs (Intel Xeon).", "Together these used 15 vCPU-hours."]}}